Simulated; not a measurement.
{"fragment": "Si2Cl6", "formula": "Si2Cl6", "covered_by": "F*, 24 in the cell, or 15.7 a nm²", "face": "TaSi₂(10-12)", "about": "Part of a network of reactions for the thermal atomic layer deposition of TaSi2 on itself. The slab was cut from the crystal at rev-vdW-DF2's lattice (a = 4.800, c = 6.586 Å), and is 7.6 Å thick, with its lowest 52% of atoms held and Si outermost. In rev-vdW-DF2 it had the lowest surface energy of 24 endings of 6 low-index faces that aren't polar, each in its smallest cell, at chemical potentials midway between those of the film's equilibria with its two neighbouring solids. In rev-vdW-DF2's tests of this slab with Cl, CO and an adatom, a finer k-mesh than the energies' moved an energy of adsorption by up to 0.009 eV (0.6%), a wider cell (where the site was the same) by 0.01 eV (0.7%), and more held layers by 0.06 eV (3.8%), where the percentages are of those energies' mean size.", "method": "Plane-wave PAW DFT in our DFT code. rev-vdW-DF2 made the structures and vibrations, from starts that learned potentials proposed, and r²SCAN+rVV10, optB88-vdW and RPBE are single points on those structures. optB88-vdW is close kin to rev-vdW-DF2, so their agreement shows little. RPBE has no dispersion, so it binds large fragments too weakly, to the slab and to each other. A star marks what is adsorbed. Energies are electronic, with no zero-point energy unless they say so. PET-MAD ran with D3 dispersion. The slab is Ta27Si60, with its lowest 45 atoms held, in a cell of 1.53 nm² by 27.5 Å, with a dipole correction. Its k-mesh is 2×2 shifted for structures and 3×3 shifted for energies, which are extrapolated from a Gaussian smearing of 0.2 eV. Each energy had a search for lower electronic states. rev-vdW-DF2's also tested for a magnet, and the other methods have spin only where it found one. In a bond or a structure the slab's atoms are marked (s) and the layer's (l), and z is from the slab's highest atom under the layer alone. Atoms count as bonded within 1.22 times the sum of their covalent radii plus 0.1 Å, and hollows of different stacking aren't told apart. Wavenumbers are with the slab held still, so by the reduced mass the stretch of a bond to one of its atoms is too low, by up to about half where that atom is much the lighter. The layer is held still too, so the stretch of a heavy atom's bond to one of its light atoms can be several times too low. The layer's copies are spectators, and whatever the equation names is added to them. Every structure has that same count, which stay whole on the slab but are arranged anew, and its energy is taken against the layer alone, as its own search arranged it, which needn't be the lowest way. What is added can squeeze the spectators into the rest of a small cell, which can cost more than on a wide face at this coverage. Only a metal atom that is added, bare or in a complex, may bond to spectators, and not if one of its ligands is their like. Any other bond to one counts as another species, and so as another step. Whether such a layer would form, or last at a process's temperature, isn't tested here.", "the_layer_alone_in_rev-vdW-DF2": {"copies_by_their_bonds": {"F to 1 Si": 12, "F to 1 Si and 1 Ta": 11, "F to 2 Si": 1}, "it_rebuilds_the_face": "It moves atoms of the slab by up to about 1.8 Å."}, "known_errors": ["Against 9 binding energies of H, O and small molecules on Ru, Rh and Ir, derived from measurements, the mean absolute error was 0.33 eV (29% of the mean size) in rev-vdW-DF2, 0.49 (43%) in r²SCAN+rVV10, 0.33 (29%) in optB88-vdW and 0.29 (25%) in RPBE. In rev-vdW-DF2, all of them were too strong. RPBE's error is mostly that of NH₃ and two alkanes, which it binds too weakly or not at all. In rev-vdW-DF2, 7 differences between them of over 0.2 eV (0.61 on average) were 25% off, and 100% had the right sign. So rev-vdW-DF2 missed our pass mark (0.2 eV and 25%, with differences under 50% off and 85% right in sign). Trends between faces are barely tested. No measured case had a halogen, a precursor or a large ligand, or was on Mo or a compound.", "That check is of clean faces. Among spectators only two values were checked, water's binding among O on Ru and CO's barrier to burning among O on Rh (with 0.44 of a layer, against the measured 0.5), and the mean absolute error was 0.18 eV (20% of the mean size) in rev-vdW-DF2, 0.33 (37%) in r²SCAN+rVV10, 0.18 (21%) in optB88-vdW and 0.27 (30%) in RPBE. These are too few for a pass.", "A lower arrangement may exist. A fragment that is no step's reactant has seldom had such a start.", "Of 161 random states and tops on covered faces, a search twice as long from another seed found one lower by over 0.1 eV for 29 (18%), by 1.12 eV at most, and only a higher one for 25. It found one for 1 of the 2 that had none.", "In 14 random cases with no spin in the narrower cells, VASP's r²SCAN+rVV10 gave the saddles' heights over their two ends within 0.008 eV of this program's on average (1.0% of their mean size), and 0.04 eV at worst."], "search": "The learned potential PET-MAD relaxed 112 starts, and then 128 changes to the lowest. The starts brought the free molecule down onto the layer or into a hole in it, or took its poses from the clean face, so a lower form may lie behind a barrier. Some were set aside, as one of the slab's atoms left its site (12 starts). Another learned potential relaxed the lowest again. DFT relaxed 4 of the proposed structures.", "reaction": "Si2Cl6(g) → Si2Cl6*", "its_energy_eV": {"covered": {"rev-vdW-DF2": -0.41, "r²SCAN+rVV10": -0.47, "optB88-vdW": -0.62, "RPBE": 0.21, "range": "0.83 eV, 194% of their mean size (0.21 eV without RPBE)", "signs": "differ, but only by RPBE's"}, "clean": {"rev-vdW-DF2": -0.52, "r²SCAN+rVV10": -0.54, "optB88-vdW": -0.67, "RPBE": 0.42}}, "rise_from_the_clean_face_eV": {"rev-vdW-DF2": 0.12, "r²SCAN+rVV10": 0.07, "optB88-vdW": 0.05, "RPBE": -0.2, "range": "0.32 eV, 291% of their mean size (0.07 eV without RPBE)", "signs": "differ, but only by RPBE's"}, "in_rev-vdW-DF2": {"bonded": "it lies clear of the slab", "bonded_on_the_clean_face": "no bond to the slab", "bonds_to_the_slab_Å": "none, and the nearest contact is 3.90 Å", "own_bonds_Å": {"Cl1–Si2": 2.06, "Si2–Cl3": 2.04, "Si2–Cl4": 2.05, "Si2–Si5": 2.35, "Si5–Cl6": 2.05, "Si5–Cl7": 2.05, "Si5–Cl8": 2.05}, "bader_charge_e": 0.04, "bader_charges_e": {"Cl1": -0.72, "Si2": 2.13, "Cl3": -0.7, "Cl4": -0.71, "Si5": 2.17, "Cl6": -0.71, "Cl7": -0.71, "Cl8": -0.7}, "work_function_eV": {"the_layer_alone": 6.24, "with_it": 6.17}, "wavenumbers_cm-1": "8 11 15 25 27 40 43 60 65 116 118 123 165 167 197 199 228 330 434 554 569 576 579 595", "to_the_nearest_spectators_Å": ["Cl8–F(l) 3.19", "Cl1–F(l) 3.27", "Cl1–F(l) 3.33"], "structure_Å": "Cl1 0.00 0.00 2.10; Si2 -0.83 1.14 3.60; Cl3 -2.70 1.74 3.06; Cl4 -0.94 -0.02 5.29; Si5 0.58 2.95 4.09; Cl6 2.46 2.19 4.44; Cl7 -0.12 3.85 5.79; Cl8 0.68 4.33 2.59; F(l) -1.15 2.82 0.46; F(l) 2.08 -0.39 -0.40; F(l) -1.05 0.81 -0.95"}, "notes_on_the_results": {"doubts": ["Si2Cl6*, with the layer, moves an atom of the slab by about 1.78 Å, so it doesn't simply lie on the face as that was cut."]}, "run_times": ["a search for a fragment's layers with the learned potential PET-MAD (123 atoms): 4,101 s on 16 vCPUs (AMD EPYC).", "anneals by molecular dynamics, and relaxations with a learned potential, and not DFT (111 atoms): 147 s on one shared H100.", "relaxations with a learned potential, and not DFT, 2 runs (111 to 119 atoms): 1 to 2 s each on one shared H100.", "rev-vdW-DF2 relaxation of a slab in our DFT code, 9 runs (111 to 119 atoms): 88 to 1,374 s each on 16 vCPUs (AMD EPYC, Intel Xeon).", "rev-vdW-DF2 single point on a slab in our DFT code, with a search for lower electronic states, 6 runs (111 to 119 atoms): 43 to 1,094 s each on 16 vCPUs (AMD EPYC, Intel Xeon).", "a search for a fragment's poses with the learned potential PET-MAD (95 atoms): 950 s on 16 vCPUs (AMD EPYC).", "a search for a fragment's poses among spectators with the learned potential PET-MAD (119 atoms): 1,278 s on 16 vCPUs (AMD EPYC).", "r²SCAN+rVV10 single point on a slab in our DFT code, with a search for lower electronic states, 3 runs (111 to 119 atoms): 220 to 655 s each on 16 vCPUs (AMD EPYC, Intel Xeon).", "optB88-vdW single point on a slab in our DFT code, with a search for lower electronic states, 3 runs (111 to 119 atoms): 65 to 129 s each on 16 vCPUs (AMD EPYC).", "RPBE single point on a slab in our DFT code, with a search for lower electronic states, 3 runs (111 to 119 atoms): 60 to 220 s each on 16 vCPUs (AMD EPYC, Intel Xeon).", "rev-vdW-DF2 force constants of an adsorbate by finite differences in our DFT code, 2 runs (119 atoms): 836 to 2,377 s each on 16 vCPUs (Intel Xeon)."]}